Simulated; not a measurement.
{"formula": "HfTiNb14", "space_group": "Cmmm", "property": "optical response and colour of a metal", "method": {"name": "r²SCAN", "program": "dft", "known_error": "In our tests on 21 metals, its reflectance near 633 nm missed the measured one by 4 percentage points in the median, but by 19 to 28 in copper, TiN and AuAl₂, and in an earlier test by 38 in VN."}, "notes": ["The spectrum is that of independent particles, without local fields or spin–orbit coupling. The free electrons' damping isn't calculated, but taken as 0.1 eV. The transitions between bands are smeared by 0.1 eV, and their lifetimes, which would smooth peaks and dips, are left out.", "A reflectance is a flat surface's at normal incidence, and the colour is that of its mirror reflection in daylight. They and ε are means over polarisations. The film is free-standing and has that mean ε, and the sunlight is AM1.5G. The sphere is far smaller than the wavelength, and a value for a range is a mean over photon energy.", "The lowest plasmon is taken as the first energy at which ε₁ rises through zero with an ε₂ under 2, or under 5 if that zero is sharp. The strongest peak of energy loss can lie far higher. Over 8 eV ε₁ often grazes zero, so the plasmon can be many eV wide, and another zero could have counted. Its energy hasn't been tested against measurement."], "structure": {"cell": {"a": 6.634, "b": 9.484, "c": 9.253}, "sites": [["Hf", "2a", 0, 0, 0], ["Ti", "2b", 0.5, 0, 0], ["Nb", "2c", 0.5, 0, 0.5], ["Nb", "2d", 0, 0, 0.5], ["Nb", "4e", 0.25, 0.25, 0], ["Nb", "4f", 0.25, 0.25, 0.5], ["Nb", "8n", 0, 0.2502, 0.246], ["Nb", "8o", 0.2532, 0, 0.2597]], "relaxed_in": "r²SCAN", "starting_structure": "a calculated one from the Alexandria database"}, "values": {"unscreened_plasma_energy_of_free_electrons_eV": 6.21, "least_unscreened_plasma_energy_over_polarisations_eV": 5.3, "polarisation_of_plasmon_and_onset": "along a", "lowest_plasmon_eV": 10.4, "interband_onset_eV": null, "reflectance_percent": {"450 nm": 53, "550 nm": 52, "633 nm": 57, "650 nm": 59}, "permittivity_at_633_nm": {"ε1": -5.1, "ε2": 15}, "interband_ε2": {"0.5 eV": 127, "0.75 eV": 59, "1 eV": 28, "1.25 eV": 20, "1.5 eV": 16, "2 eV": 15, "3 eV": 18, "5 eV": 17}, "plasmonic_quality_−ε1/ε2_at_633_nm": 0.33, "colour_CIELAB": {"L*": 78, "a*": 3, "b*": 0, "C*": 3}, "sunlight_absorbed_by_an_opaque_piece_percent": 30, "daylight_through_a_10_nm_film_percent": 26, "width_of_hyperbolic_range_eV": 0.0, "absorption_of_a_small_sphere_in_water_um2_per_um3": {"400 to 700 nm": 15, "700 to 1350 nm": 3.5}, "mean_interband_ε2_from_800_to_2500_nm": 42}, "ground_state": {"method": "r²SCAN", "program": "dft", "energy_above_hull_meV_per_atom": 29, "magnetic_order": "none"}, "notes_on_the_results": {"notes": ["The free electrons' plasma energy is 6.21 eV (7.3 along a, 5.9 along b and 5.3 along c). The plasmon is given for light polarised along a, where the crystal conducts best. That polarisation's ε₁ first rises through zero at 2.80 eV, but with an ε₂ of 18 that is too damped to count as a plasmon. The lowest zero that is sharp, or has little loss, is the plasmon at 10.40 eV.", "Up to 8 eV, the mean ε₂ of the transitions between bands has local peaks of 19 at 2.6 eV and 22 at 4.6 eV. For light polarised along a, the ε₂ of the transitions between bands is already over 1 at 0.3 eV, the lowest energy that is looked at, so no onset is given. A clear window, in which it stays under 1 just above the plasmon, is looked for only where the plasmon lies under 5 eV.", "At 633 nm, depending on the polarisation, it reflects 55% along a, 59% along b and 57% along c, a contrast of 4 points.", "The absorption of a small sphere of it in water has no strong, clear peak between 0.5 and 5 eV. The sphere's plasmon needs ε₁ near −3.5 and a small ε₂.", "From 2.36 eV to 2.63 eV, ε₁ is negative for one polarisation and positive for another, and that is the widest of several such stretches. But to count as hyperbolic it has to be larger in size than ε₂ in both, and no such range is 0.05 eV wide. Within that stretch it comes nearest at 2.48 eV, where ε is −0.70 + 18i along a, 0.66 + 18i along b and 0.00 + 19i along c."]}, "run_times": {"this_property": ["r²SCAN single point with independent-particle optics (16 atoms, 240 k-points, 120-point k-mesh for the optics, 280 bands, k·p interpolation between the k-points): 2.1 min on 16 vCPUs (Intel Xeon)."]}}